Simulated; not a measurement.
{"formula": "CdAl4P4Se", "space_group": "R3m", "property": "quasiparticle band gap", "method": {"name": "G₀W₀ from r²SCAN, without phonons or spin–orbit coupling, but for the values that name the coupling", "program": "dft", "known_error": "In our tests on 44 semiconductors without heavy atoms, none an oxide, G₀W₀ from r²SCAN missed the measured band gap by 0.15 eV on average, and was more often too wide."}, "notes": ["For the gap with spin–orbit coupling, each band edge is moved as the coupling moves it in r²SCAN.", "The DFT code gives the quasiparticle levels, and our own scripts extrapolate them in plane waves and k-points and interpolate them onto a denser mesh of k-points.", "Coordinates of k are in the reciprocal axes of the conventional cell."], "structure": {"cell": {"a": 3.923, "c": 49.153}, "sites": [["Cd", "3a", 0, 0, 0], ["Al", "3a", 0, 0, 0.1938], ["Al", "3a", 0, 0, 0.3992], ["Al", "3a", 0, 0, 0.5909], ["Al", "3a", 0, 0, 0.7965], ["P", "3a", 0, 0, 0.0507], ["P", "3a", 0, 0, 0.2423], ["P", "3a", 0, 0, 0.4477], ["P", "3a", 0, 0, 0.845], ["Se", "3a", 0, 0, 0.6396]], "relaxed_in": "r²SCAN", "starting_structure": "a calculated one, made by putting other elements into a structure from the Materials Project or the Crystallography Open Database and relaxing it with the learned potential PET-OMat"}, "values": {"band_gap_eV": 2.66, "gap_type": "indirect", "valence_top_at": "Γ", "conduction_bottom_at": "zone-boundary point k = (0, 0.5, 1)", "least_direct_gap_eV": 3.39, "least_direct_gap_at": "Γ", "numerical_error_eV": 0.06, "quasiparticle_weight_at_valence_top": 0.78, "quasiparticle_weight_at_conduction_bottom": 0.8, "gap_between_the_same_states_in_r²SCAN_eV": 1.87, "gap_between_the_same_states_with_bare_exchange_eV": 7.5, "band_gap_with_spin_orbit_eV": 2.56, "least_direct_gap_with_spin_orbit_eV": 3.29}, "ground_state": {"method": "r²SCAN", "program": "dft", "energy_above_hull_meV_per_atom": 32, "band_gap_eV": 1.87, "magnetic_order": "none"}, "notes_on_the_results": {"notes": ["On 128 k-points, with the screening and the empty bands cut off at 100 eV, G₀W₀'s gap is an unconverged 2.34 eV. Extrapolating the mesh, from 25 and 128 points, changes that by +0.01 eV. Extrapolating the basis, by runs with harder PAW files and cutoffs of up to 260 eV on a coarser mesh, and by a remainder that is fitted to higher cutoffs in small cells, changes it by +0.31 eV. The numerical error is about ±0.06 eV, mostly from the basis."]}, "run_times": {"this_property": ["G₀W₀@r²SCAN quasiparticle energies with their ground state, 5 runs (10 atoms): from 15 s (4 k-points, 530 bands, 100 eV screening cutoff) to 79 s (25 k-points, 530 bands, 100 eV screening cutoff) on 4 vCPUs (Intel Xeon), summing to 4.0 min.", "G₀W₀@r²SCAN quasiparticle energies with their ground state, 2 runs (10 atoms): 74 s (4 k-points, 2,128 bands, 260 eV screening cutoff) and 3.0 min (128 k-points, 530 bands, 100 eV screening cutoff) on 16 vCPUs (Intel Xeon).", "r²SCAN single point with band energies, 2 runs (10 atoms, 49 k-points): 9 s (bands at 6 k-points) and 13 s (bands at 14 k-points) on 4 vCPUs (Intel Xeon).", "r²SCAN+SOC single point with band energies (10 atoms, 49 k-points, with a search for the band edges over many further k-points): 10 s on 16 vCPUs (Intel Xeon).", "Together these used 87 vCPU-minutes."]}}